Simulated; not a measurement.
{"formula": "La3YSc4O12", "space_group": "Pm", "property": "band gap", "method": {"name": "HSE06, without phonons or spin–orbit coupling, but for the values that name the coupling", "program": "dft"}, "values": {"band_gap_eV": 5.92, "gap_type": "direct", "valence_top_at": "Γ", "conduction_bottom_at": "Γ", "least_direct_gap_eV": 5.92, "band_gap_with_spin_orbit_eV": 5.9}, "structure": {"cell": {"a": 5.615, "b": 8.053, "c": 5.783, "beta": 90.09}, "sites": [["La", "1a", 0, 0, 0], ["La", "1a", 0.4758, 0, 0.4926], ["La", "1b", 0.4996, 0.5, 0.5888], ["Y", "1b", 0.9705, 0.5, 0.101], ["Sc", "2c", 0.4875, 0.2546, 0.0416], ["Sc", "2c", 0.9912, 0.2534, 0.5444], ["O", "1a", 0.5857, 0, 0.07], ["O", "1a", 0.8922, 0, 0.5778], ["O", "1b", 0.0897, 0.5, 0.4876], ["O", "1b", 0.3607, 0.5, 0.008], ["O", "2c", 0.1942, 0.1965, 0.2468], ["O", "2c", 0.2945, 0.2012, 0.7395], ["O", "2c", 0.6984, 0.308, 0.3333], ["O", "2c", 0.7962, 0.3144, 0.8484]], "relaxed_in": "r²SCAN", "starting_structure": "a calculated one from the Materials Project"}, "ground_state": {"method": "r²SCAN", "program": "dft", "energy_above_hull_meV_per_atom": 13, "band_gap_eV": 4.6, "magnetic_order": "none"}, "notes_on_the_results": {"notes": ["The gap with spin–orbit coupling is HSE06's, less the 0.02 eV that the coupling takes from the gap in r²SCAN on this structure."], "on_the_method": {"known_error": "In our tests on crystals other than halides to which it gave 4 to 6 eV, HSE06 missed 14 measured band gaps by 0.4 eV on average, nearly always too narrow, and 28 edges of absorption by as much, either way."}}, "run_times": {"this_property": ["HSE06 single point with band energies (20 atoms, 24 k-points, bands at 6 k-points): 42 s on 16 vCPUs (AMD EPYC).", "r²SCAN+SOC single point with band energies (20 atoms, 36 k-points, with a search for the band edges over many further k-points): 81 s on 16 vCPUs (AMD EPYC).", "Together these used 33 vCPU-minutes.", "Of these, the runs added for a study of the band edges with spin–orbit coupling (methods run: r²SCAN+SOC) used 22 vCPU-minutes.", "A calculation may also rest on runs that weren't added for it."]}}